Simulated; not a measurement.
{"formula": "RuPt2Au", "space_group": "R-3m", "property": "relaxed structure and formation energy", "method": {"name": "r²SCAN", "program": "dft", "known_error": "On alloys and other crystals with few anions or none in our tests, it missed measured formation enthalpies by 0.05 eV per atom and volumes by 1.5% on average. Its competing phases and elements may have used any of our builds. Put on one zero, their energies agreed within 0.13 meV per atom in nine of ten, but about one magnetic run in fifty ended in another state."}, "notes": ["A learned potential took the relaxation's first steps, and DFT finished it. No distortion of lower symmetry was looked for, except any that an order of spins or orbitals brings, so the crystal may be unstable against one.", "The values with spin–orbit coupling rest on a further run, with no atom moved. All the others leave it out.", "The hull is built from a list of measured and predicted phases of these elements, in the same method. Most of those were relaxed by a learned potential and then loosely by DFT, which in a few left the potential's cell as it was.", "In our tests the cohesive energies of 22 transition metals missed by 0.4 eV per atom on average, and a compound carries its elements' errors in proportion.", "The states at the Fermi level are averaged over about 0.1 eV.", "The formation energy is relative to hcp Ru, fcc Pt and fcc Au.", "Our list of phases has no other structure of this formula, so none was compared."], "values": {"formation_energy_eV_per_atom": 0.063, "energy_above_hull_meV_per_atom": 81, "cohesive_energy_eV_per_atom": 5.21, "band_gap_eV": 0.0, "states_at_fermi_level_per_eV_per_atom": 1.06, "unenhanced_sommerfeld_coefficient_mJ_per_K2_per_mol_of_atoms": 2.49, "density_g_per_cm3": 18.58, "volume_Å3_per_atom": 15.38, "magnetic_order": "none", "formation_energy_with_spin_orbit_eV_per_atom": 0.059, "band_gap_with_spin_orbit_eV": 0.0, "states_at_fermi_level_with_spin_orbit_per_eV_per_atom": 1.02, "dimensions_of_bonding": 3, "is_polar": false, "nearest_neighbours_Å": {"Ru–Pt": 2.69, "Au–Au": 2.78}, "neighbours": {"Ru": "6 Pt at 2.69 Å and 6 Ru at 2.78 Å [cuboctahedron]", "Pt": "3 Ru at 2.69 Å, 6 Pt at 2.78 Å and 3 Au at 2.92 Å [cuboctahedron]", "Au": "6 Au at 2.78 Å and 6 Pt at 2.92 Å [cuboctahedron]"}, "lowest_mixture_of_other_formulas": [{"formula": "RuPt", "space_group": "P4/nmm", "share_of_atoms": 0.5, "formation_energy_eV_per_atom": -0.037, "structure_is_from": "Alexandria"}, {"formula": "Au", "share_of_atoms": 0.25}, {"formula": "Pt", "share_of_atoms": 0.25}], "energy_above_that_mixture_meV_per_atom": 81}, "structure": {"cell": {"a": 2.779, "c": 27.6}, "sites": [["Ru", "3a", 0, 0, 0], ["Pt", "6c", 0, 0, 0.2551], ["Au", "3b", 0, 0, 0.5]], "relaxed_in": "r²SCAN", "before_relaxation": {"source": "a calculated one from the Alexandria database", "space_group": "R-3m", "cell": {"a": 2.789, "c": 28.082}, "sites": [["Ru", "3a", 0, 0, 0], ["Pt", "6c", 0, 0, 0.2548], ["Au", "3b", 0, 0, 0.5]]}}, "notes_on_the_results": {"notes": ["No lower state came from starting with parallel or opposed spins. The first, coarse run had moments, which died in the relaxation."]}, "run_times": {"relaxation_and_ground_state": ["The learned potential PET-MAD, first guess at the structure, which DFT may not use (4 atoms): 10 s on 4 vCPUs (Intel Xeon).", "r²SCAN single point, 11 runs: from 4 s (4 atoms, 722 k-points, light settings) to 14 s (8 atoms, 361 k-points, spin-polarised, light settings) on 4 vCPUs, summing to 88 s.", "r²SCAN single point, 4 runs (8 atoms, 392 k-points, spin-polarised, light settings): 9 to 17 s each on 16 vCPUs, summing to 48 s.", "r²SCAN relaxation, 2 runs (4 atoms, 675 k-points, spin-polarised, 4 steps): 12 to 24 s each on 4 vCPUs.", "r²SCAN relaxation (4 atoms, 3,456 k-points, 5 steps): 8 s on 16 vCPUs (AMD EPYC).", "r²SCAN single point with band energies (4 atoms, 784 k-points, bands at 338 k-points): 10 s on 4 vCPUs (AMD EPYC).", "r²SCAN single point with density of states (4 atoms, 2,646 k-points): 14 s on 4 vCPUs (AMD EPYC).", "r²SCAN+SOC single point with density of states (4 atoms, 2,646 k-points): 29 s on 16 vCPUs (Intel Xeon).", "Together these used 33 vCPU-minutes."]}}